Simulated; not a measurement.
{"formula": "Ba5ScTi4O15", "space_group": "Cm", "property": "vacancy", "of": {"defect": "Ba vacancy", "site": ["Ba", "2a", 0, 0, 0], "charge": 0}, "method": {"name": "r²SCAN supercell, relaxed in a fixed cell", "program": "dft", "known_error": "In 25 pure metals the vacancy's energy was 0.3 eV from the measured one on average and up to 1.1 eV off; no alloy or metallic compound was checked, and of magnetic compounds only two oxides, whose O vacancies were 0.3 and 0.9 eV too high."}, "notes": ["It is in a ferromagnetic supercell of 100 atoms that repeats every 10.0 Å.", "In the compound the chemical potential of Ba is at most its element's, and wherever it is lower, the vacancy costs less by as much.", "An element's sites are numbered in the order in which the structure lists them.", "The remaining notes are on the crystal's structure and ground state.", "Without a U, r²SCAN can turn an insulating oxide or halide with moments into a metal.", "r²SCAN can give a metal moments that are too large, or that the real one lacks, and can choose the wrong order."], "caution": "The crystal's structure or ground state is in some doubt; see the notes after the results.", "values": {"formation_energy_with_its_atom_put_in_its_element_eV": 9.22, "the_same_with_no_atom_moved_eV": 10.38, "element_as": "bcc Ba (space group Im-3m)", "change_of_net_moment_muB": 0.7}, "structure": {"cell": {"a": 28.429, "b": 5.679, "c": 4.127, "beta": 90.08}, "sites": [["Ba", "2a", 0, 0, 0], ["Ba", "2a", 0.1991, 0, 0.9861], ["Ba", "2a", 0.3995, 0, 0.9973], ["Ba", "2a", 0.6, 0, 0.9905], ["Ba", "2a", 0.7991, 0, 0.9869], ["Sc", "2a", 0.8995, 0, 0.4964], ["Ti", "2a", 0.0992, 0, 0.4639], ["Ti", "2a", 0.2998, 0, 0.4665], ["Ti", "2a", 0.4992, 0, 0.5278], ["Ti", "2a", 0.7, 0, 0.4657], ["O", "2a", 0.1003, 0, 0.021], ["O", "2a", 0.297, 0, 0.0204], ["O", "2a", 0.5019, 0, 0.9766], ["O", "2a", 0.6989, 0, 0.024], ["O", "2a", 0.8996, 0, 0.9967], ["O", "4b", 0.0519, 0.247, 0.4976], ["O", "4b", 0.1495, 0.2501, 0.5064], ["O", "4b", 0.2473, 0.253, 0.507], ["O", "4b", 0.3457, 0.2389, 0.5023], ["O", "4b", 0.4534, 0.239, 0.4924]], "relaxed_in": "r²SCAN", "starting_structure": "a guess, made by putting other elements into another crystal's structure, and relaxing or resizing it with learned potentials"}, "ground_state": {"method": "r²SCAN", "program": "dft", "energy_above_hull_meV_per_atom": 19, "magnetic_order": "ferromagnetic", "kind_of_order_is_decided_in_this_method": false}, "notes_on_the_results": {"notes": ["Of the sites that DFT relaxed, the cheapest is Ba1.", "Relaxing moves the nearest atoms: 12 O by between 0.87 Å inwards and 0.16 Å outwards; 1 Ti by 0.11 Å inwards. That counts only the distance from the site, and the whole move is up to 1.47 Å. The distances that shorten by 0.4 Å or more, to under 3.6 Å, are 1 O–Ti from 2.28 to 1.81 Å, 1 O–O from 2.78 to 1.34 Å, 1 O–Sc from 4.52 to 3.22 Å, 1 O–O from 4.07 to 3.08 Å, 1 O–O from 4.96 to 3.57 Å and 1 O–O from 4.13 to 3.59 Å.", "A learned potential (PET-OMat) gave DFT its first guesses. It also pushed the atoms around this vacancy to look for other minima, and the lowest that it reached in that way led DFT to the form that counts. Such a search can miss a still lower one. Also relaxed: Ba2 from a pushed guess, 0.01 eV higher (its largest move is O's 1.41 Å and its shortest new contact is O–O at 1.33 Å); Ba5 from a pushed guess, 0.03 eV higher (its largest move is O's 1.46 Å and its shortest new contact is O–O at 1.34 Å); Ba4 from a pushed guess, 0.18 eV higher (its largest move is O's 1.45 Å and its shortest new contact is O–O at 1.33 Å); Ba3 from a pushed guess, 0.18 eV higher; Ba3 from its first guess, 0.55 eV higher; Ba1 from its first guess, 0.74 eV higher; Ba5 from its first guess, 0.75 eV higher; Ba4 from its first guess, 0.83 eV higher; Ba2 from its first guess, 0.85 eV higher. Part of that comparison is only on the relaxation's coarser k-points.", "The remaining notes are on the crystal's structure and ground state.", "The magnetic order is undecided, since the lowest states are too close to rank with confidence.", "The ground state's Fermi level lies about 0.4 eV below a gap of about 2.5 eV, with 1 hole between them for every 25 atoms. A functional without exact exchange, or a high symmetry, can spread out a carrier that the real crystal traps."]}, "run_times": {"this_property": ["The learned potential PET-OMat, relaxations of a supercell with a vacancy (99 atoms, 5 defect positions): 86 s on 16 vCPUs (AMD EPYC).", "r²SCAN relaxation in a fixed cell, 11 runs (18 k-points, spin-polarised): from 3.4 min (99 atoms, 6 steps) to 8.3 min (99 atoms, 15 steps) on 16 vCPUs (AMD EPYC), summing to 56 min.", "r²SCAN single point, 9 runs (spin-polarised): from 39 s (25 atoms, 72 k-points) to 4.3 min (25 atoms, 480 k-points) on 16 vCPUs (AMD EPYC), summing to 22 min.", "r²SCAN single point, 3 runs (99 atoms, 120 k-points, spin-polarised): 6.9 to 9.8 min each on 32 vCPUs (AMD EPYC), summing to 26 min.", "Together these used 35 vCPU-hours.", "Its runs, timed or not, include those on the perfect crystal, but not any shared ones behind its element's energy."]}}